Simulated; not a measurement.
{"formula": "C5H11Cl2N3", "space_group": "P2_1", "property": "band gap under pressure", "method": {"name": "r²SCAN+rVV10, from cells of slightly less and more volume with the shape and atoms relaxed, at 0 K", "program": "dft", "known_error": "In our tests of r²SCAN on nine mostly stiff crystals without moments, the gap's dE/d ln V was on average 1.0 eV from the measured one and its dE/dP 7 meV per GPa, though a soft crystal's error per GPa can be many times that."}, "notes": ["Its molecules, chains or layers are only weakly bound to one another, so the modulus, and any slope per GPa, is rough.", "The remaining notes are on the crystal's structure and ground state.", "In a crystal of molecules, the gap in r²SCAN+rVV10 was typically 35 to 45% narrower than by G₀W₀ in our tests."], "caution": "Some of these results are doubtful; see the notes after them.", "values": {"gap_slope_with_pressure_meV_per_GPa": -72.3, "gap_slope_with_log_volume_eV": 1.12, "least_direct_gap_slope_with_log_volume_eV": 1.0, "hydrostatic_bulk_modulus_GPa": 15.4}, "structure": {"cell": {"a": 4.422, "b": 12.422, "c": 7.469, "beta": 92.66}, "sites": [["C", "2a", 0.009, 0, 0.4834], ["C", "2a", -0.01, 0.4178, 0.8215], ["C", "2a", 0.0067, 0.8152, 0.9357], ["C", "2a", 0.0853, 0.0144, 0.2884], ["C", "2a", 0.1964, 0.3375, 0.8021], ["H", "2a", 0.0221, 0.5971, 0.2916], ["H", "2a", 0.0637, 0.7835, 0.807], ["H", "2a", 0.0442, 0.5824, 0.7695], ["H", "2a", 0.1305, 0.659, 0.4813], ["H", "2a", 0.1635, 0.9435, 0.5524], ["H", "2a", 0.2215, 0.4703, 0.5032], ["H", "2a", 0.2394, 0.1404, 0.5648], ["H", "2a", 0.2935, 0.9506, 0.961], ["H", "2a", 0.3243, 0.0353, 0.2782], ["H", "2a", 0.3244, 0.2077, 0.9745], ["H", "2a", 0.3428, 0.3188, 0.6943], ["N", "2a", 0.0295, 0.1055, 0.5762], ["N", "2a", 0.1342, 0.9007, 0.0153], ["N", "2a", 0.1943, 0.2759, 0.9551], ["Cl", "2a", 0.4152, 0.5744, 0.1115], ["Cl", "2a", 0.4709, 0.7515, 0.596]], "relaxed_in": "r²SCAN+rVV10", "starting_structure": "a measured one from the Crystallography Open Database"}, "ground_state": {"method": "r²SCAN+rVV10", "program": "dft", "energy_above_hull_meV_per_atom": 139, "band_gap_eV": 4.76, "magnetic_order": "none"}, "notes_on_the_results": {"notes": ["With 2% less and more volume (steps of 0.02 in ln V), and the shape and atoms relaxed, the pressure changes by +0.33 and −0.28 GPa, which is a bulk modulus of 15.4 GPa. Each 1% of volume changes a by 0.13%, b by 0.42% and c by 0.43%, and the angles too.", "The r²SCAN+rVV10 gap changes by −23 meV when squeezed and by +22 meV when stretched, so dE/d ln V is 1.12 eV and dE/dP is −72.3 meV per GPa.", "The least direct gap changes by −21 meV when squeezed and by +19 meV when stretched, so its dE/d ln V is 1.00 eV and its dE/dP is −64.6 meV per GPa.", "A slope of under 1 eV in the volume is within the method's error, so even its sign is unsure."]}, "run_times": {"this_property": ["r²SCAN+rVV10 relaxation in a fixed cell, 7 runs (42 atoms, 96 k-points): from 33 s (1 step) to 1.9 min (7 steps) on 16 vCPUs, summing to 6.9 min.", "r²SCAN+rVV10 single point with band energies, 3 runs (42 atoms, 24 k-points): from 9 s to 16 s (both of those: bands at 35 k-points) on 16 vCPUs, summing to 40 s.", "Together these used 2.0 vCPU-hours."]}}